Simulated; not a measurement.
{"formula": "AgHg2BS4", "space_group": "Pmn2_1", "property": "point defect", "of": {"defect": "F on S's site", "site": ["S", "4b", 0.2088, 0.6784, 0.5848]}, "method": {"name": "r²SCAN supercell at one k-point, searched from several starting structures in PBEsol, corrected for its size, and set against HSE06's band edges", "program": "VASP 6.6.1, with our DFT code for the band edges and the permittivity, and pydefect 0.10.1 for the correction"}, "notes": ["Only the nearest neighbours are listed, so longer bonds may be left out.", "The remaining notes are on the crystal's structure and ground state.", "r²SCAN puts Cu's and Ag's filled d levels too high, so such a compound's gap is typically 0.6 to 1.1 eV too narrow, and can close."], "caution": "Some of these results are doubtful; see the notes after them.", "structure": {"cell": {"a": 7.796, "b": 6.621, "c": 6.456}, "sites": [["Ag", "2a", 0, 0.148, 0], ["Hg", "4b", 0.2432, 0.2992, 0.4694], ["B", "2a", 0, 0.8108, 0.4944], ["S", "2a", 0, 0.0816, 0.6084], ["S", "2a", 0, 0.8099, 0.1947], ["S", "4b", 0.2088, 0.6784, 0.5848]], "relaxed_in": "r²SCAN", "starting_structure": "a calculated one from the Alexandria database"}, "values": {"host_band_gap_eV": 1.64, "stable_charges": [1, -1], "transition_levels": [{"charges": "+1/-1", "above_valence_band_eV": 1.12, "below_conduction_band_eV": 0.52}], "formation_energy_with_fermi_level_at_valence_band_top_eV": {"+1": -0.3, "-1": 1.95, "-2": 4.2}, "formation_energy_with_fermi_level_in_mid_gap_eV": 0.52, "growth_for_these_energies": {"favours_the_defect": "most", "chemical_potentials_from_elements_at_0_K_eV": {"F": -3.82, "S": -0.47}, "in_equilibrium_with": ["the phases into which the crystal would decompose, in its place", "elemental Ag", "solid AgBS₂ (structure by analogy)", "solid BF₃ from the Materials Project", "solid B₂S₃ from our own calculations"]}}, "ground_state": {"method": "r²SCAN", "program": "our DFT code", "energy_above_hull_meV_per_atom": 29, "magnetic_order": "none"}, "notes_on_the_results": {"notes": ["Charges from +1 to −3 were calculated, in a supercell of 64 atoms whose images lie 12.1 Å apart. There, at one mean-value k-point, away from Γ, VASP relaxed 21 defect structures with PBEsol, and then, with r²SCAN, the best at each charge that the defect held. A relaxation stops, often at its first step in the second functional, once it is predicted to gain under 4 meV more in the first or 8 meV in the second, and that gain is counted. One that runs out of steps may have up to 50 meV left. The size correction (after Kumagai and Oba) uses a static permittivity of 14 to 23 by axis. Of three sites it is on the one that is lowest at a charge of +1, by 0.16 and 0.26 eV in PBEsol. Its other charges were started only there, and on another site its levels may differ.", "Aligned by the mean electrostatic potential, HSE06's valence-band top lies 0.43 eV below r²SCAN's, and its conduction-band bottom 0.23 eV above r²SCAN's, whose gap is 0.98 eV with the supercell's settings. These values leave out spin–orbit coupling, which narrows the ground state's gap by 0.02 eV. Unless it is said below, a deep level stays put while those edges move, so its depth changes by that edge's shift.", "The level (+1/−1) takes more than one electron at once (negative U), and there the charge 0 lies 0.51 eV higher by a hydrogen-like estimate.", "At a charge of +1, it has 1 B at 1.39 Å, where S had 1 B at 1.94 Å, 2 Hg at 2.52 to 2.63 Å and 1 Ag at 2.60 Å (of which 1 Ag is now 3.70 Å away and 2 Hg are now 3.21 to 3.53 Å away), and lies 0.6 Å off the site, and one Hg atom has moved 0.8 Å away from the defect's site. At a charge of −1, it has 1 B at 1.40 Å and 1 Hg at 2.72 Å, where S had 1 B at 1.94 Å, 2 Hg at 2.52 to 2.63 Å and 1 Ag at 2.60 Å (of which 1 Ag is now 3.58 Å away and 1 Hg is now 2.78 Å away), and lies 1.0 Å off the site, and 2 Hg atoms have moved 1.2 to 1.5 Å off their sites.", "These energies put the crystal 29 meV per atom above its competing phases of other formulas, which is within the functional's error, so it is taken as level with them, which narrows the chemical potentials' range or fixes them.", "With the Fermi level at the valence-band top, the formation energy is 6.25 eV at a charge of −3. By these runs that charge is never stable, and in a larger cell the defect may not keep it.", "F₂ is taken as no richer than at 1000 K and 1 bar, and all else is at 0 K. With the Fermi level less than 0.30 eV above the valence-band top its energy is below zero, so it would form until it had pushed the Fermi level back."], "on_the_method": {"known_error": "Twenty donors' levels were 0.15 eV from measured ones on average, but the seven deeper than 0.1 eV were 0.4 off and the worst 1.4; formation energies were 0.5 eV off for Schottky and Frenkel pairs, nearly all in halides, and a like calculation of neutral oxygen vacancies was 0.8 eV off."}}, "run_times": {"this_property": ["Our DFT code, r²SCAN single point (16 atoms, 36 k-points): 16 s on 4 vCPUs (Intel Xeon 6975P-C).", "Our DFT code, HSE06 single point with band energies (16 atoms, 54 k-points, bands at 2 k-points): 3.2 min on 16 vCPUs (AMD EPYC).", "Our DFT code, r²SCAN single point with band energies (16 atoms, 64 k-points, bands at 4 k-points): 21 s on 4 vCPUs (AMD EPYC).", "Our DFT code, r²SCAN DFPT Γ-point phonons, permittivity and Born charges with their ground state (16 atoms, 72 k-points, 294-point k-mesh for the density and further k-points of its own for the field's response): 2.9 min on 16 vCPUs (AMD EPYC).", "Our DFT code, r²SCAN DFPT Γ-point phonons with their ground state (16 atoms, 256 k-points): 3.3 min on 16 vCPUs (AMD EPYC).", "pydefect, finite-size charge corrections, 26 runs: 2 to 4 s each on 4 vCPUs, summing to 74 s.", "Its runs, timed or not, include those on the perfect crystal, and any on an element, but not those behind its hull of competing phases."]}}